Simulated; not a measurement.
{"formula": "YNbB4", "space_group": "P6/mmm", "property": "Bader charges", "method": {"name": "r²SCAN, with Bader's analysis of the density", "program": "our DFT code", "known_error": "In our tests on over 100 crystals, our DFT code's and VASP's mean charges of an element differed by 0.01 e in the median, and by about 0.3 e at most, in perchlorates, where our DFT code's match a calculation with all the electrons."}, "notes": ["A Bader charge is not an oxidation state: in a salt it's usually smaller, and in an alloy it also counts how the atoms share the space.", "Our own script averages the atoms' charges, and gives any maximum of the density on a bond between two like atoms of a non-metal or metalloid to those atoms.", "Electrons between the atoms, as in an electride, count as an atom's unless the density has a maximum there."], "structure": {"cell": {"a": 3.149, "c": 7.277}, "sites": [["Y", "1a", 0, 0, 0], ["Nb", "1b", 0, 0, 0.5], ["B", "4h", "1/3", "2/3", 0.2716]], "relaxed_in": "r²SCAN", "starting_structure": "a calculated one, made by putting other elements into a structure from the Materials Project or the Crystallography Open Database and relaxing it with the learned potential PET-OMat"}, "values": {"mean_charges_e": {"Y": 1.45, "Nb": 1.5, "B": -0.74}, "mean_basin_volumes_Å3": {"Y": 13.3, "Nb": 11.6, "B": 9.4}}, "ground_state": {"method": "r²SCAN", "program": "our DFT code", "energy_above_hull_meV_per_atom": 0, "magnetic_order": "none"}, "run_times": {"this_property": ["Our DFT code, r²SCAN single point with Bader charges (6 atoms, 1,792 k-points): 12 s on 4 vCPUs (AMD EPYC)."]}}